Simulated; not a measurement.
{"formula": "C11H11NOS2", "space_group": "P-1", "property": "refractive index and optical absorption", "method": {"name": "r²SCAN+rVV10 by independent particles, moved to HSE06's gap, without excitons, local fields, phonons or spin–orbit coupling", "program": "dft", "known_error": "In our tests on three crystals of molecules or rare-gas atoms the refractive index was 6 to 9% too high, partly because their relaxed cells are denser than the measured ones."}, "notes": ["Local fields, which are strong in a molecule or a molecular ion, would lower the index most along its bonds, and can halve the birefringence, though they hardly changed a carbonate's.", "The onsets rest on HSE06's gap, which is too narrow in such crystals, and leave out excitons, which lower a real edge and so take back much of that error, or reverse it. In our two tests, that gap lay 0.3 and 0.4 eV above the measured edge of absorption.", "Coordinates of k are in the reciprocal axes of the conventional cell.", "The remaining notes are on the crystal's structure and ground state.", "In a crystal of molecules, the gap in r²SCAN+rVV10 was typically 35 to 45% narrower than by G₀W₀ in our tests."], "structure": {"cell": {"a": 6.18, "b": 8.061, "c": 11.102, "alpha": 78.62, "beta": 79.63, "gamma": 76.27}, "sites": [["C", "2i", 0.0003, 0.4729, 0.3248], ["C", "2i", 0.0274, 0.3676, 0.77], ["C", "2i", 0.1495, 0.7385, 0.8576], ["C", "2i", 0.161, 0.6971, 0.5042], ["C", "2i", 0.1856, 0.3429, 0.3431], ["C", "2i", 0.2182, 0.0918, 0.0976], ["C", "2i", 0.215, 0.8665, 0.7633], ["C", "2i", 0.3031, 0.5838, 0.8865], ["C", "2i", 0.4119, 0.3174, 0.2746], ["C", "2i", 0.4314, 0.8372, 0.6987], ["C", "2i", 0.4828, 0.444, 0.1789], ["H", "2i", -0.0263, 0.3975, 0.8637], ["H", "2i", 0.0719, 0.7205, 0.2448], ["H", "2i", 0.0993, 0.9872, 0.7379], ["H", "2i", 0.1673, -0.0133, 0.0676], ["H", "2i", 0.2038, 0.3014, 0.7639], ["H", "2i", 0.2407, 0.056, 0.1954], ["H", "2i", 0.2501, 0.4843, 0.9591], ["H", "2i", 0.3366, 0.4655, 0.5912], ["H", "2i", 0.3757, 0.1153, 0.0426], ["H", "2i", 0.3716, 0.5671, 0.1556], ["H", "2i", 0.4785, 0.9392, 0.6262], ["O", "2i", 0.0586, 0.2499, 0.0753], ["N", "2i", 0.1847, 0.5534, 0.5901], ["S", "2i", 0.1132, 0.1893, 0.4704], ["S", "2i", 0.361, 0.7585, 0.3923]], "relaxed_in": "r²SCAN+rVV10", "starting_structure": "a measured one from the Crystallography Open Database"}, "values": {"refractive_index_at_long_wavelengths": 1.93, "electronic_permittivity": 3.81, "refractive_index_at_589_nm": 2.05, "refractive_index_at_589_nm_by_polarisation": {"at 35° from c": 1.62, "at 40° from b": 2.0, "at 34° from a": 2.53}, "birefringence_at_long_wavelengths": 0.685, "birefringence_at_589_nm": 0.911, "abbe_number": 8.4, "onset_of_direct_absorption_at_1_per_μm_eV": 3.09, "onset_above_band_gap_eV": 0.06, "onset_of_direct_absorption_at_10_per_μm_eV": 3.22, "direct_absorption_at_589_nm_per_μm": 0, "efficiency_of_an_ideal_solar_cell_0.5_μm_thick_by_direct_absorption_percent": 3.7}, "ground_state": {"method": "r²SCAN+rVV10", "program": "dft", "energy_above_hull_meV_per_atom": 180, "magnetic_order": "none"}, "notes_on_the_results": {"notes": ["Every transition is moved up by 0.65 eV, which makes the least direct gap 3.03 eV, as in HSE06. That is also its band gap.", "The transition across r²SCAN+rVV10's least direct gap, at the zone-boundary point k = (0.5, 0, 0), is forbidden or nearly so: its Kane energy 2|p|²/m is under 0.01 eV. The first transition at that point whose mean Kane energy is 1 eV or more lies 0.33 eV higher.", "Some polarisation reaches 1 per μm at 3.05 eV, and at 4.02 eV all of them do, a spread of 0.97 eV. The first polarisation lies at 45° from a and the last at 42° from b, 43° apart.", "Up to 10 eV, the mean ε₂, smoothed by 0.1 eV, has 6 peaks, of which the lowest in energy and the most prominent are 6.4 at 3.5 eV, 2.3 at 4.5 eV, 3.0 at 5.3 eV and 3.2 at 6.0 eV.", "The mean indices, the absorption, its onsets and the efficiency are from n and k averaged over the three principal polarisations, whose permittivities are the eigenvalues of the complex tensor. The electronic permittivity is the mean of those eigenvalues in the static limit, and so needn't be the mean index squared.", "Sunlight (AM1.5G) offers 1.7 mA/cm² above the band gap of 3.03 eV, of which a film 500 nm thick on a mirror, with no reflection at its front, absorbs 1.5. With only the radiative loss of a perfect absorber with that gap, a film's efficiency would be 3.7%.", "The remaining notes are on the crystal's structure and ground state.", "Its volume ends 7% smaller than in the measured structure from which it began. The calculation leaves out thermal and zero-point expansion."]}, "run_times": {"this_property": ["HSE06 single point with band energies (52 atoms, 18 k-points, bands at 8 k-points): 27 s on 32 vCPUs (AMD EPYC).", "r²SCAN+rVV10 single point with independent-particle optics (52 atoms, 36 k-points, 204 bands, k·p interpolation between the k-points): 46 s on 16 vCPUs (AMD EPYC).", "r²SCAN+rVV10 single point with independent-particle optics (52 atoms, 36 k-points, 1 k-point for the optics, 68 empty bands): 32 s on 16 vCPUs (AMD EPYC).", "Together these used 35 vCPU-minutes."]}}